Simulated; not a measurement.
{"material": "amorphous Hf₀.₆Sc₀.₄O₁.₁N₀.₄₇ on GaN", "family": "amorphous insulators on GaN and silicon carbide", "design": {"channel": "GaN", "host": "Hf", "guest": "Sc", "share": 0.4, "nitrogen": 0.3}, "what": "one cell of amorphous Hf₀.₆Sc₀.₄O₁.₁N₀.₄₇", "formula": "Hf24Sc16N18O45", "method": "Quenched from the melt with the learned potential PET-MAD, which also gave the vibrations, and relaxed with its cell in r²SCAN (our DFT code). The gap with vibrations is from one snapshot, so its difference from the gap at rest is noisy. A gap is at Γ. It passes over one filled level for every 20 anions, and up to as many empty ones that are spread over fewer than ten atoms. The optical permittivity is from r²SCAN in VASP.", "check_against_measurements": {"summary": "Barriers for holes were compared with 18 photoemission values from three groups, mostly of simple oxides on GaN. A change of insulator within one group's values was 0.63 eV off, against 1.03 eV for predicting no change, but among the metal oxides alone it was hardly better than predicting no change. Barriers for electrons failed the same check (1.6 eV off, no better than no change), and oxynitrides, the interface's own dipole and the other properties are unchecked.", "properties": {"barrier for holes": {"bar": "missed, with an error in a change of 0.63 eV, where 0.5 was allowed and predicting no change gives 1.03", "least_change_taken_as_resolved": "0.65 eV"}}, "failed": {"barrier for electrons": "an error in a change of 1.63 eV, against a bar of 0.50 and 1.60 for predicting no change"}}, "known_limit": "Against 12 measured cases on GaN and SiC, ten of this method's conduction edges were within about 0.8 eV, as often high as low. MgO's was about 3 eV too low, and that of an oxide of Al and Ti 1.5 eV too high. So a change in the barrier for electrons between insulators was no better than predicting none.", "caveats": ["By our own rule, a cell is partly crystallised if its cations' strongest Bragg peak is over half a perfect crystal's. Glassy ones have 0.15 to 0.4 of it, and some lie between.", "The hybrid's gaps of these glasses can miss those of real films by about 2 eV either way. Silica's is 9.9 eV against a measured 8.9 (Afanas'ev and Stesmans, 2000), and MgO's barriers on GaN are 2.3 eV for holes and 0.1 for electrons, against a measured 1.2 and 2.8 (Supardan and colleagues, 2019)."], "quench_ps": 13.8, "partly_crystallised": false, "density_g_cm3": 7.491, "optical_permittivity_zz": 5.109, "gap_ev": {"r2scan": 3.181, "hse06": 4.043, "dielectric_dependent_pbe0": 4.345, "dielectric_dependent_pbe0_with_vibrations": 4.156}, "cations": {"Hf": {"anions_around": 5.875, "median_bond_angstrom": 2.117}, "Sc": {"anions_around": 5.75, "median_bond_angstrom": 2.116}}, "largest_force_left_ev_angstrom": 0.018, "structure_from_learned_potential": {"lattice_angstrom": [[10.976, 0.0, 0.0], [0.0, 10.976, 0.0], [0.0, 0.0, 10.976]], "sites_fractional": [["N", 0.0524, 0.0852, 0.6721], ["Hf", 0.5325, 0.612, 0.3072], ["Hf", 0.6486, 0.1894, 0.7813], ["O", 0.5281, 0.0499, 0.8416], ["Hf", 0.3198, 0.1974, 0.39], ["O", 0.2898, 0.1771, 0.8021], ["O", 0.514, 0.2166, 0.0679], ["Hf", 0.5756, 0.3597, 0.173], ["O", 0.4676, 0.0724, 0.3823], ["O", 0.8825, 0.6386, 0.2048], ["Hf", 0.2873, 0.9524, 0.0924], ["O", 0.2601, 0.3295, 0.5241], ["O", 0.0226, 0.3288, 0.0866], ["O", 0.5273, 0.1741, 0.6281], ["Sc", 0.5139, 0.4677, 0.7641], ["Hf", 0.0555, 0.6986, 0.5823], ["O", 0.9489, 0.4442, 0.3198], ["N", 0.6544, 0.4487, 0.3231], ["Hf", 0.9903, 0.9541, 0.086], ["N", 0.0004, 0.8243, 0.9574], ["O", 0.8104, 0.64, 0.9539], ["Hf", 0.7709, 0.7628, 0.0879], ["O", 0.3376, 0.7637, 0.1409], ["Sc", 0.7326, 0.4777, 0.9324], ["N", 0.9757, 0.8389, 0.6889], ["O", 0.8703, 0.3634, 0.8741], ["O", 0.6899, 0.9169, 0.4238], ["O", 0.7009, 0.8903, 0.9728], ["O", 0.1469, 0.5405, 0.5271], ["O", 0.0886, 0.3751, 0.7693], ["Hf", 0.0869, 0.399, 0.4276], ["Sc", 0.1142, 0.1978, 0.1746], ["Sc", 0.6243, 0.8807, 0.8063], ["N", 0.8946, 0.7049, 0.4691], ["O", 0.5329, 0.3102, 0.8453], ["O", 0.7362, 0.1712, 0.439], ["O", 0.3267, 0.4535, 0.7402], ["Sc", 0.0063, 0.499, 0.144], ["N", 0.0192, 0.0814, 0.9497], ["Hf", 0.8089, 0.5559, 0.3611], ["Sc", 0.6554, 0.3541, 0.486], ["O", 0.9264, 0.5791, 0.6916], ["N", 0.3036, 0.6363, 0.9377], ["O", 0.7334, 0.3721, 0.0789], ["O", 0.6667, 0.0497, 0.2078], ["Sc", 0.896, 0.2287, 0.9978], ["Hf", 0.4711, 0.6685, 0.0251], ["O", 0.7053, 0.4776, 0.7419], ["Sc", 0.7501, 0.6044, 0.6217], ["Hf", 0.3858, 0.0508, 0.7055], ["Hf", 0.3, 0.4558, 0.2136], ["O", 0.9359, 0.1219, 0.1922], ["Hf", 0.0766, 0.955, 0.8204], ["Sc", 0.3692, 0.2411, 0.9642], ["N", 0.6934, 0.7722, 0.6694], ["Hf", 0.8253, 0.8613, 0.575], ["O", 0.2542, 0.9159, 0.7075], ["O", 0.9339, 0.0013, 0.4575], ["Sc", 0.163, 0.7184, 0.0476], ["Sc", 0.5319, 0.7672, 0.5423], ["N", 0.188, 0.3219, 0.2915], ["N", 0.3534, 0.5583, 0.3701], ["N", 0.8639, 0.8804, 0.2097], ["N", 0.6082, 0.7295, 0.1707], ["Sc", 0.1378, 0.9848, 0.5008], ["Hf", 0.8171, 0.0368, 0.3016], ["O", 0.6476, 0.6435, 0.457], ["O", 0.0585, 0.5712, 0.9699], ["Hf", 0.2031, 0.4903, 0.8761], ["O", 0.1862, 0.0813, 0.3452], ["Hf", 0.3148, 0.7533, 0.7887], ["Hf", 0.8974, 0.1394, 0.5822], ["Sc", 0.6078, 0.0587, 0.0361], ["Hf", 0.3387, 0.504, 0.5528], ["Hf", 0.1624, 0.2379, 0.6695], ["Hf", 0.273, 0.73, 0.319], ["N", 0.4478, 0.7849, 0.3736], ["O", 0.2811, 0.1068, 0.5619], ["N", 0.4722, 0.5131, 0.1459], ["O", 0.4793, 0.7917, 0.8696], ["Hf", 0.598, 0.0576, 0.5042], ["O", 0.7384, 0.1449, 0.9309], ["N", 0.0031, 0.2945, 0.5551], ["Sc", 0.9929, 0.772, 0.3045], ["N", 0.1587, 0.5969, 0.21], ["N", 0.1437, 0.7999, 0.4439], ["O", 0.2749, 0.3883, 0.0144], ["O", 0.264, 0.1334, 0.0819], ["Hf", 0.9072, 0.3971, 0.7008], ["O", 0.5053, 0.9327, 0.6213], ["O", 0.7495, 0.0256, 0.6541], ["O", 0.8045, 0.4529, 0.5213], ["O", 0.4664, 0.9619, 0.1116], ["Sc", 0.9604, 0.6855, 0.8489], ["O", 0.5122, 0.4384, 0.5716], ["O", 0.7797, 0.2587, 0.6679], ["Sc", 0.5463, 0.902, 0.2645], ["O", 0.5636, 0.5572, 0.9154], ["O", 0.2379, 0.8864, 0.9308], ["O", 0.4007, 0.6684, 0.6396], ["O", 0.4286, 0.3116, 0.2904], ["O", 0.1499, 0.6645, 0.752], ["N", 0.1326, 0.8772, 0.1798]]}, "structure_after_r2scan": {"lattice_angstrom": [[10.906, 0.157, 0.009], [0.157, 11.198, 0.098], [0.009, 0.098, 10.849]], "sites_fractional": [["N", 0.0509, 0.0849, 0.6709], ["Hf", 0.5337, 0.6096, 0.3082], ["Hf", 0.6478, 0.1836, 0.7782], ["O", 0.5266, 0.0486, 0.8439], ["Hf", 0.3176, 0.1999, 0.3916], ["O", 0.288, 0.1741, 0.8052], ["O", 0.5123, 0.2191, 0.0718], ["Hf", 0.5776, 0.3586, 0.1769], ["O", 0.4618, 0.0727, 0.3813], ["O", 0.8855, 0.6396, 0.2042], ["Hf", 0.2879, 0.9494, 0.0876], ["O", 0.2596, 0.3309, 0.5277], ["O", 0.0186, 0.3279, 0.0882], ["O", 0.5208, 0.1691, 0.6273], ["Sc", 0.517, 0.463, 0.7647], ["Hf", 0.0571, 0.6984, 0.5813], ["O", 0.9498, 0.4463, 0.3198], ["N", 0.6591, 0.4509, 0.3247], ["Hf", 0.9909, 0.9536, 0.0856], ["N", 0.9987, 0.8231, 0.9603], ["O", 0.8094, 0.6401, 0.954], ["Hf", 0.7742, 0.763, 0.0872], ["O", 0.3406, 0.7615, 0.1364], ["Sc", 0.7371, 0.4784, 0.9335], ["N", 0.9764, 0.8366, 0.6895], ["O", 0.8703, 0.3584, 0.8726], ["O", 0.6889, 0.9177, 0.4247], ["O", 0.7011, 0.8919, 0.9731], ["O", 0.1455, 0.5404, 0.5252], ["O", 0.0916, 0.3759, 0.769], ["Hf", 0.0875, 0.4003, 0.4308], ["Sc", 0.1135, 0.1988, 0.1798], ["Sc", 0.6224, 0.8817, 0.8062], ["N", 0.8941, 0.7069, 0.4697], ["O", 0.5324, 0.3052, 0.8411], ["O", 0.7321, 0.1717, 0.4362], ["O", 0.3297, 0.4572, 0.7407], ["Sc", 0.0091, 0.4982, 0.1429], ["N", 0.0166, 0.0777, 0.9467], ["Hf", 0.8093, 0.5584, 0.3612], ["Sc", 0.6631, 0.3548, 0.4899], ["O", 0.9288, 0.5781, 0.6959], ["N", 0.3056, 0.6351, 0.9363], ["O", 0.7351, 0.367, 0.0791], ["O", 0.6639, 0.0487, 0.209], ["Sc", 0.8932, 0.2272, 0.0011], ["Hf", 0.4726, 0.6662, 0.0217], ["O", 0.7082, 0.4809, 0.7415], ["Sc", 0.7528, 0.6097, 0.6233], ["Hf", 0.3837, 0.0487, 0.7067], ["Hf", 0.3019, 0.4596, 0.2159], ["O", 0.9327, 0.1213, 0.189], ["Hf", 0.0743, 0.9529, 0.8175], ["Sc", 0.3654, 0.24, 0.9678], ["N", 0.697, 0.7755, 0.6702], ["Hf", 0.8252, 0.8647, 0.5749], ["O", 0.2528, 0.9153, 0.7001], ["O", 0.9324, 0.0045, 0.4589], ["Sc", 0.1647, 0.7172, 0.0477], ["Sc", 0.53, 0.7698, 0.5423], ["N", 0.1893, 0.3258, 0.2907], ["N", 0.3553, 0.5631, 0.3693], ["N", 0.8643, 0.8804, 0.211], ["N", 0.6117, 0.7266, 0.1705], ["Sc", 0.138, 0.9847, 0.5033], ["Hf", 0.8169, 0.0358, 0.3002], ["O", 0.6461, 0.6435, 0.4594], ["O", 0.0593, 0.5734, 0.97], ["Hf", 0.2025, 0.4925, 0.874], ["O", 0.1793, 0.0896, 0.3488], ["Hf", 0.3146, 0.7516, 0.7841], ["Hf", 0.8947, 0.1416, 0.5804], ["Sc", 0.6057, 0.0601, 0.0364], ["Hf", 0.3396, 0.5015, 0.5522], ["Hf", 0.16, 0.2351, 0.6716], ["Hf", 0.2731, 0.7349, 0.3176], ["N", 0.4466, 0.7871, 0.3719], ["O", 0.2784, 0.1099, 0.5636], ["N", 0.4755, 0.5115, 0.1473], ["O", 0.4796, 0.7886, 0.8648], ["Hf", 0.5942, 0.0593, 0.5007], ["O", 0.7373, 0.1443, 0.9319], ["N", 0.0016, 0.293, 0.5552], ["Sc", 0.9943, 0.7665, 0.3022], ["N", 0.1567, 0.6006, 0.2114], ["N", 0.1422, 0.801, 0.4443], ["O", 0.2746, 0.3902, 0.0157], ["O", 0.262, 0.1296, 0.0838], ["Hf", 0.9063, 0.3992, 0.699], ["O", 0.5058, 0.9333, 0.6215], ["O", 0.7484, 0.0292, 0.656], ["O", 0.8095, 0.4588, 0.523], ["O", 0.4669, 0.9589, 0.1098], ["Sc", 0.9585, 0.6886, 0.8486], ["O", 0.5143, 0.4342, 0.571], ["O", 0.7739, 0.2637, 0.6633], ["Sc", 0.5528, 0.8954, 0.2625], ["O", 0.5642, 0.5506, 0.916], ["O", 0.2372, 0.8858, 0.9259], ["O", 0.4006, 0.6668, 0.6355], ["O", 0.4317, 0.3146, 0.2981], ["O", 0.1522, 0.663, 0.752], ["N", 0.1375, 0.8759, 0.1812]]}, "run_times": ["r²SCAN and HSE06 on the channel's crystal in our DFT code (4 atoms): 11 s on 16 vCPUs (Intel Xeon).", "melt, quench and vibrations of the glass with PET-MAD, 6 runs (103 atoms): 3,506 to 3,638 s each on 4 vCPUs (AMD EPYC).", "r²SCAN relaxation of the glass in our DFT code, 6 runs (103 atoms): 106 to 465 s each on 16 vCPUs (AMD EPYC, Intel Xeon).", "levels of the glass in our DFT code, once with HSE06 and twice with dielectric-dependent PBE0, 6 runs (103 atoms): 338 to 1,127 s each on 16 vCPUs (AMD EPYC, Intel Xeon).", "melt and quench of the insulator on the channel with PET-MAD, 10 runs (291 atoms): 876 to 4,331 s each on 16 vCPUs (AMD EPYC, Intel Xeon).", "r²SCAN relaxation of the stack in our DFT code, 10 runs (381 atoms): 431 to 1,024 s each on 16 vCPUs (AMD EPYC, Intel Xeon)."]}